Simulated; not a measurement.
{"formula": "MgZn3O4", "space_group": "Pmn2_1", "property": "a calculation that gave no result", "of": {"calculation": "a search for hops corrected by DFT", "settings": {"ion": "O", "by": "vacancy", "directions": 1}}, "method": {"name": "a search for hops corrected by DFT, for the crystal as relaxed in r²SCAN", "program": "UPET 0.3.1, and the DFT code"}, "notes": ["The remaining notes are on the crystal's structure and ground state.", "The gap of an oxide of Zn, Cd, In or tetravalent Sn in r²SCAN is often half the real one."], "structure": {"cell": {"a": 6.486, "b": 5.617, "c": 5.187}, "sites": [["Mg", "2a", 0, 0.1659, 0], ["Zn", "2a", 0, 0.8307, 0.4997], ["Zn", "4b", 0.2499, 0.3342, 0.5], ["O", "2a", 0, 0.1657, 0.6195], ["O", "2a", 0, 0.8339, 0.1175], ["O", "4b", 0.2487, 0.3326, 0.1178]], "relaxed_in": "r²SCAN", "starting_structure": "a calculated one from the Alexandria database"}, "ground_state": {"method": "r²SCAN", "program": "dft", "energy_above_hull_meV_per_atom": 24, "magnetic_order": "none"}, "notes_on_the_results": {"notes": ["No barrier is given for O by vacancies, since DFT didn't settle the saddle in 10 steps from the learned potential's structure. The search ran in the learned potential PET-MAD, in a supercell of 64 atoms that repeats every 10.0 Å, with the crystal's lattice held. The vacancy is made by removing O²⁻, against a uniform background charge. As the potential relaxes it in this supercell, without DFT, the vacancy is lowest at O3. It is 0.02 eV higher at O2 and 0.07 eV higher at O1. In r²SCAN, O1 is the lowest, and O2 is 0.18 eV higher and O3 is 0.27 eV higher. Energies are counted from the vacancy's lowest form, and the potential's values, in the same supercell, are in brackets. Those values and all of the potential's other figures below come from structures that the potential relaxed and DFT didn't. The potential's figures are counted from its own lowest form, which it puts 0.07 eV below the one that is lowest in r²SCAN. The vacancy's hop calculated in r²SCAN is one from O1 to O2, of 3.24 Å along a, with its saddle at 1.26 eV (2.72). DFT's steps broke off before they had settled the saddle at 1.26 eV, so that energy is only the last step's, and is no result. The potential's own energies, on structures that it relaxed and DFT didn't, give 2.72 eV in this supercell. Taken as they stand, DFT's give a path along a at 1.26 eV. That figure comes from a run that broke down, so it is no result. The potential's own figures are also in doubt, since the top of a hop that may decide the barrier changes from 2.94 to 2.01 eV between supercells of 64 and 256 atoms. Within one search, any second potential only recalculates the energies, with no atom moved, and its figures aren't given here."]}, "run_times": {"this_calculation": ["The learned potential PET-MAD, relaxations and nudged elastic bands for a vacancy's hops, then single points of the smaller cell in PET-OMat (63 atoms, at least 12 paths, minima and saddles relaxed again with 255 atoms): 27 min on 16 vCPUs (AMD EPYC).", "The learned potential PET-MAD, finite-difference Hessian to precondition DFT's steps, 4 runs (63 atoms): 95 to 99 s each on 4 vCPUs (AMD EPYC), summing to 6.5 min.", "r²SCAN single point, 26 runs (63 atoms, 1 k-point, charged cell): 13 to 21 s each on 4 vCPUs (AMD EPYC), summing to 7.2 min.", "Together these used 8.2 vCPU-hours."]}}